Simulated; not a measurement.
{"formula": "CaMg10Ag2", "space_group": "Fmmm", "property": "Bader charges", "method": {"name": "r²SCAN, with Bader's analysis of the density", "program": "our DFT code", "known_error": "In our tests on over 100 crystals, our DFT code's and VASP's mean charges of an element differed by 0.01 e in the median, and by about 0.3 e at most, in perchlorates, where our DFT code's match a calculation with all the electrons."}, "notes": ["Sites are numbered by element in the order of the structure's list, and are given only where an element's atoms differ by 0.05 e or more.", "A Bader charge is not an oxidation state: in a salt it's usually smaller, and in an alloy it also counts how the atoms share the space.", "Our own script averages the atoms' charges, and gives any maximum of the density on a bond between two like atoms of a non-metal or metalloid to those atoms.", "Electrons between the atoms, as in an electride, count as an atom's unless the density has a maximum there."], "values": {"mean_charges_e": {"Ca": 1.33, "Mg": 0.81, "Ag": -2.75}, "charges_of_unlike_sites_e": {"Mg1": 0.55, "Mg2": 0.93, "Mg3": 0.82}, "mean_basin_volumes_Å3": {"Ca": 17.1, "Mg": 14.9, "Ag": 44.4}, "electrons_outside_the_atoms_per_formula_unit": 3.95}, "structure": {"cell": {"a": 5.785, "b": 14.231, "c": 14.293}, "sites": [["Ca", "4a", 0, 0, 0], ["Mg", "8d", 0.25, 0, 0.25], ["Mg", "16m", 0, 0.1118, 0.3961], ["Mg", "16m", 0, 0.1802, 0.1674], ["Ag", "8e", 0.25, 0.25, 0]], "relaxed_in": "r²SCAN", "starting_structure": "a calculated one from the Alexandria database"}, "ground_state": {"method": "r²SCAN", "program": "our DFT code", "energy_above_hull_meV_per_atom": 28, "magnetic_order": "none"}, "notes_on_the_results": {"notes": ["The density has maxima away from the nuclei, whose 3.95 electrons per formula unit belong to no atom.", "The basins leave out 13% of the cell, where the density is under 0.001 electrons per bohr³ or belongs to no atom."]}, "run_times": {"this_property": ["Our DFT code, r²SCAN single point with Bader charges (13 atoms, 320 k-points): 19 s on 16 vCPUs (AMD EPYC)."]}}